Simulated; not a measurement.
{"formula": "PuOBr", "space_group": "P4/nmm", "property": "a calculation that gave no result", "of": {"calculation": "the electrons' response", "settings": {"functional": "hse06"}}, "method": {"name": "the electrons' response in HSE06, for the crystal as relaxed in r²SCAN", "program": "dft"}, "notes": ["The remaining notes are on the crystal's structure and ground state.", "A partly filled 5f shell has several states in r²SCAN, and a calculation can end in one that is up to 0.1 eV per atom above the lowest, with another gap and another ranking of the magnetic orders.", "r²SCAN puts the filled 5f levels of plutonium too high and the empty ones too low, so the real gap may be much wider than r²SCAN's, as it was by 1.5 to 2 eV in our tests of three dioxides.", "The ground state's two gaps alone don't show whether spin–orbit coupling has inverted the bands.", "With spin–orbit coupling a gap in r²SCAN is usually too narrow, unless the bands are inverted, so it needn't be nearer the real one than the gap without.", "r²SCAN can choose the wrong magnetic order, or give one to a crystal that really has none."], "caution": "The crystal's structure or ground state is in some doubt; see the notes after the results.", "structure": {"origin_choice": 2, "cell": {"a": 3.96, "c": 8.407}, "sites": [["Pu", "2c", 0.25, 0.25, 0.1465], ["O", "2a", 0.75, 0.25, 0], ["Br", "2c", 0.25, 0.25, 0.6636]], "relaxed_in": "r²SCAN", "starting_structure": "a measured one from the Crystallography Open Database"}, "ground_state": {"method": "r²SCAN", "program": "dft", "energy_above_hull_meV_per_atom": 0, "magnetic_order": "antiferromagnetic"}, "notes_on_the_results": {"notes": ["The electrons, or their response, did not reach self-consistency.", "The remaining notes are on the crystal's structure and ground state.", "Its volume ends 8% larger and its cell's c ends 11% longer than in the measured structure from which it began, which is beyond the usual error.", "The ground state's moments on plutonium are the spins alone, without the orbital moments that spin–orbit coupling brings. The real moments on plutonium, and their order, may be quite different, or they may vanish.", "A distortion to a lower symmetry strains the crystal by up to 0.6% and shifts atoms by up to 0.06 Å, which is averaged out in the structure that is given."]}, "run_times": {"this_calculation": ["HSE06 single point (6 atoms, 64 k-points, spin-polarised): 2.7 min on 16 vCPUs (AMD EPYC).", "HSE06 DFPT permittivity and Born charges with their ground state, stopped by an error, 2 runs (6 atoms, 64 k-points, spin-polarised): 5.0 to 7.1 min each on 32 vCPUs.", "Together these used 7.2 vCPU-hours."]}}